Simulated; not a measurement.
{"formula": "Ca3SnO", "space_group": "Pm-3m", "property": "Seebeck coefficient against doping and temperature", "of": {"carriers": "electrons"}, "method": {"name": "Boltzmann equation at a constant relaxation time, on HSE06's bands with spin–orbit coupling, as our own script fitted them to its levels and r²SCAN's", "program": "The DFT code and BoltzTraP2 26.3.1", "known_error": "In our tests on five undoped semimetals at 300 K, it had the wrong sign in two, and missed the measured coefficients by 8 to 79 μV/K, while it gave another, Fe₂VAl, a false gap of about 1 eV. In our tests on 16 doped crystals with gaps under 1 eV in r²SCAN, it missed 66 measured coefficients by 20 μV/K in the median, and nine in ten by under 70."}, "notes": ["BoltzTraP2 interpolated the bands from 84 k-points that symmetry leaves distinct, and misses further points near the edges by about 2 meV.", "Each mass is that of one parabolic band with as many electrons and the same conductivity or Seebeck coefficient. Those are of the electrons alone, and count the undoped crystal's own among them.", "While one sign of carrier conducts, the coefficient depends on how the relaxation time changes with energy, and not on its length. The second set of values has scattering in proportion to the density of states, which in doped crystals missed measurements by more, nearly always falling short, and sometimes had the wrong sign.", "The highest power factor is sought among the dopings of 10¹⁷ to 10²¹ per cm³ that give the coefficient the carriers' own sign, and leave the Fermi level within 0.5 eV of the gap.", "Doping only moves the Fermi level in the static crystal's bands, which is crude at 10²¹ per cm³. Phonon drag and polarons are left out, and whether the crystal can be so doped or so heated isn't calculated.", "The remaining notes are on the crystal's structure and ground state.", "With spin–orbit coupling a gap in r²SCAN is usually too narrow, so it needn't be nearer the real one than the gap without."], "caution": "Some of these results are doubtful; see the notes after them.", "structure": {"cell": {"a": 4.817}, "sites": [["Ca", "3c", 0, 0.5, 0.5], ["Sn", "1a", 0, 0, 0], ["O", "1b", 0.5, 0.5, 0.5]], "relaxed_in": "r²SCAN", "starting_structure": "a measured one from the Crystallography Open Database"}, "values": {"net_doping_per_cm3": [1e+18, 1e+19, 1e+20, 1e+21], "seebeck_coefficient_microvolt_per_K": {"300 K": [-312, -141, -48, null], "600 K": [-160, -226, -94, null], "900 K": [-26, -191, -136, null]}, "seebeck_coefficient_with_scattering_by_density_of_states_microvolt_per_K": {"300 K": [-246, -78, -8, null], "600 K": [-48, -144, -28, null], "900 K": [37, -86, -54, null]}, "conductivity_over_relaxation_time_1e18_per_ohm_m_s": {"300 K": [0.26, 2.2, 13, null], "600 K": [0.4, 1.8, 12, null], "900 K": [1.3, 1.9, 11, null]}, "undoped_seebeck_coefficient_microvolt_per_K": {"300 K": -9, "600 K": -1, "900 K": 5}, "undoped_seebeck_coefficient_with_scattering_by_density_of_states_microvolt_per_K": {"300 K": 122, "600 K": 75, "900 K": 54}, "undoped_conductivity_over_relaxation_time_1e18_per_ohm_m_s": {"300 K": 0.014, "600 K": 0.36, "900 K": 1.3}, "undoped_carriers_of_each_sign_per_cm3": {"300 K": 2.5e+16, "600 K": 8.8e+17, "900 K": 4.2e+18}, "fermi_level_above_the_conduction_band_bottom_eV": {"300 K": [-0.03, 0.05, 0.21, null], "600 K": [-0.1, 0.0, 0.19, null], "900 K": [-0.13, -0.06, 0.16, null]}, "conductivity_mass_in_electron_masses": {"300 K": [0.11, 0.13, 0.21, null], "600 K": [0.15, 0.16, 0.23, null], "900 K": [0.19, 0.2, 0.25, null]}, "seebeck_mass_in_electron_masses": {"300 K": [0.24, 0.26, 0.35, null], "600 K": [0.28, 0.29, 0.36, null], "900 K": [0.33, 0.33, 0.39, null]}, "highest_power_factor_over_relaxation_time_1e10_W_per_m_K2_s": {"300 K": 4.5, "600 K": 12, "900 K": 21}, "doping_at_that_power_factor_per_cm3": {"300 K": 1e+19, "600 K": 4e+19, "900 K": 1e+20}, "seebeck_coefficient_at_that_power_factor_microvolt_per_K": {"300 K": -141, "600 K": -135, "900 K": -128}, "gap_of_these_bands_eV": 0.23}, "ground_state": {"method": "r²SCAN", "program": "dft", "energy_above_hull_meV_per_atom": 0, "magnetic_order": "none"}, "notes_on_the_results": {"notes": ["The bands are r²SCAN's, corrected by a fit to HSE06's own levels at 56 k-points. Near the edges the fit misses a point that is left out of it by about 2 meV, on average.", "The bands have a gap of 0.23 eV, against a gap of 0.02 eV in r²SCAN with spin–orbit coupling.", "Within 0.3 eV of their bottom, the conduction bands have minima at Γ (one valley, shared by 2 bands).", "The undoped crystal's own electrons and holes change the coefficient by 10 μV/K or more up to 10¹⁸ per cm³ at 600 K and up to 10¹⁹ at 900 K, and the second set's often at heavier doping and lower temperature too. Those values hang on the gap, and on giving electrons and holes the same relaxation time.", "The undoped values hang on the gap, and the coefficient above all on the assumption that electrons and holes have the same relaxation time. At 300 and 600 K the two sets disagree even in its sign, so the bands alone don't settle it. At 300 K they hold only for a perfect crystal, since a real one's defects can outnumber so few carriers.", "A null Seebeck coefficient at one doping is where the Fermi level would lie over 0.5 eV beyond the gap, which wasn't calculated.", "The remaining notes are on the crystal's structure and ground state.", "In r²SCAN, a gap as narrow as this crystal's is often half the real one, or less."]}, "run_times": {"this_property": ["r²SCAN+SOC single point with band energies, 5 runs (5 atoms, 256 k-points): from 9 s (bands at 8 k-points) to 18 s (bands at 17 k-points) on 4 vCPUs (AMD EPYC), summing to 76 s.", "Gaussian-process model of a hybrid's correction to the bands, 3 runs: 2 s each on 4 vCPUs (Intel Xeon), summing to 6 s.", "HSE06+SOC single point with band energies, 2 runs (5 atoms, 54 k-points, light settings): 3.5 min (bands at 20 k-points) and 3.8 min (bands at 28 k-points) on 16 vCPUs (AMD EPYC).", "BoltzTraP2, band interpolation and Boltzmann transport (5 atoms, 8 bands, 84 irreducible k-points): 11 s on 4 vCPUs (Intel Xeon).", "BoltzTraP2, band interpolation and search for valleys (5 atoms, 8 bands, 84 irreducible k-points): 11 s on 4 vCPUs (Intel Xeon).", "Together these used 2.1 vCPU-hours."]}}